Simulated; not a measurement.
{"property": "core-level binding energies and their shifts (XPS)", "surface": "bare amorphous InGaZnO₄", "species": "GaMe3 (trimethylgallium), after a reaction on the surface. It is split into C2H6Ga (bonded to the surface's O) and CH3 (bonded to the surface's Ga). Within the adsorbate 1 Ga–C bond opened. Within the slab 1 Ga–O bond opened and 1 Ga–O bond formed.", "structure_from": "r²SCAN+rVV10 in our DFT code relaxed it, after a search with a learned potential. That search was for the whole adsorbate and met this product on the way, so other products may lie lower, and the barrier to it wasn't calculated. In that functional it lies at -2.74 eV from the clean slab and the free adsorbate.", "series": ["Core levels of the products of the adsorption of compounds of Ga on bare amorphous InGaZnO₄, changing the ligands"], "slab": "The slab was cut from a glass that the learned potential PET-MAD-S 1.6 quenched from the melt, and that r²SCAN+rVV10 relaxed to zero stress. Its lower part is held, and carries three split water molecules. That potential placed the water, and annealed the slab, and r²SCAN+rVV10 then chose among several forms. Here its cell has 51 O, 12 Zn, 12 In, 13 Ga, 15 H and 3 C in all, on 1.16 nm², which makes 0.86 of the added species per nm². This is one patch of 1.2 nm² of one glass, whose sites differ from each other and from other patches'.", "definition": "A binding energy is the energy that takes one electron out of that atom's core shell, with the other electrons relaxed and the nuclei held, as in the main line of an X-ray photoelectron spectrum (XPS). It counts from the clean face's vacuum level, with the substrate's own lines held where they are on the clean face, as spectra are aligned in practice. A measured spectrum counts from the sample's Fermi level, and so lies several eV lower, so it's the distances between the lines here, the substrate's included, that compare with one. A shift is this line less the other, so that a positive one is a higher binding energy. Its initial-state part is the change in the depth of the shell's Kohn–Sham level without a hole, and its final-state part is the rest, which is negative where the hole is better screened. Satellites, multiplets and vibrations are left out.", "method": "Plane-wave PAW DFT in VASP 6.6.1, in r²SCAN, HSE06 and PBEsol, all on that one structure, with a cutoff of 450 eV, real-space projectors, Gaussian smearing of 0.05 eV, the Γ point, and the Coulomb kernel cut off across the vacuum. The PAW files are O, Zn, In_d, Ga_d, H and C. Each energy is the difference of two self-consistent total energies, with and without the hole (ΔSCF). The hole is spherical and has no spin, and the rest of the core is frozen. The runs have no spin. The electron leaves the slab. Our own classical correction turns the thin slab, with a hole in every cell, into a thick solid with one hole. It treats the hole as a charge in a layered dielectric (after Komsa and Pasquarello, Phys. Rev. Lett. 110, 095505, 2013), whose permittivity is the slab's own answer to a field in r²SCAN. With a hole the bands' fillings are held, with few or no empty bands, so VASP's warnings of too few bands and of their order are expected. The energy is minimised until a step gains under 3 meV, or for at most 16 steps (twice, if those still gain over 30), in PBEsol from the ground state's orbitals, and then in each other functional from the last one's. That aims at the state which grows out of the ground state, though where the hole pulls an empty level down, electrons can drift into it. Charges are Bader's, from critic2, and count the hole's own. They're only a rough guide to a shift, since a hole makes its atom's basin swell, and the border between two atoms of one element moves easily. So a species' gain of Bader electrons overstates what the hole draws from the slab, most of all where its atom is bonded to the surface. A bond here is a distance within about 0.4 Å of the sum of two covalent radii.", "scale": "The calculation gives only differences, so each functional is made to match one measured line of each element, which no shift depends on: Ga 2p3/2 at 1116.4 eV from the Fermi level in gallium (as given by the X-Ray Data Booklet), with HSE06 made to match r²SCAN on GaMe3 gas instead; C 1s at 290.84 eV in CH4 gas (as given by Wang and Chong, 2025); O 1s at 539.9 eV in H2O gas (as given by Ozaki et al., 2016); In 3d5/2 at 443.9 eV from the Fermi level in indium (as given by the X-Ray Data Booklet), with HSE06 made to match r²SCAN on InMe3 gas instead; Zn 2p3/2 at 1021.8 eV from the Fermi level in zinc (as given by the X-Ray Data Booklet), with HSE06 made to match r²SCAN on ZnMe2 gas instead. ", "known_errors": "Our lab check was on OH, water and small molecules on oxides, half of them on TiO₂. r²SCAN missed 14 measured shifts between two lines of one element in one sample by 0.30 eV on average, or 11% of their mean size (HSE06 by 0.31 eV and PBEsol by 0.29 eV), and by 1.1 at most, and had the right sign in 14 of the 14 of 0.2 eV or more. It missed 4 distances between lines of unlike elements by 0.34 eV on average, or 0.16% (HSE06 by 0.26 eV and PBEsol by 0.53 eV), and by 0.5 at most. That met our own marks. It had no case like this one, with such a species on this sort of substrate, so these values' errors may be larger. The scale of Ga, In and Zn is set in a metallic crystal, and carries over to other materials less well. On such scales r²SCAN's binding energies of gases were off from measurements by -0.1 to +0.1 eV for Sn, -1.2 to -0.3 eV for Ti, -1.1 to -0.3 eV for Cr, +0.3 to +0.4 eV for Fe and +0.2 to +0.9 eV for Co (at most 0.3%), and no other element was tested. A distance between such a line and another element's has that error too, and shifts between like compounds should be surer. On the molecules by which we chose the PAW files, r²SCAN's shifts differed on average from those of all-electron PySCF, whose whole core relaxes, by 0.04 eV for Ga (2%; 4 molecules; 0.29 eV in the final-state part alone), 0.05 eV for C (1%; 10 molecules; 0.03 eV in the final-state part alone), 0.03 eV for O (2%; 8 molecules; 0.05 eV in the final-state part alone), 0.04 eV for In (2%; 3 molecules; 0.08 eV in the final-state part alone) and 0.14 eV for Zn (6%; 3 molecules; 0.29 eV in the final-state part alone). In tests on a few insulators and semiconductors, a line moved by 0.03 eV on average and 0.16 at most with the holes twice as far apart, at the same coverage (21 holes, in PBEsol); by 0.03 eV on average and 0.10 at most with a thicker slab (9 holes, in PBEsol); by 0.01 eV on average and 0.08 at most with a finer k-mesh (15 holes, in PBEsol); by 0.03 eV on average and 0.13 at most with a cutoff of 600 eV and exact projectors (9 holes, in r²SCAN). Between our thin slabs of one compound, the distance of the substrate's own lines from each other varies by up to about 0.4 eV (0.7 in SrTiO₃). No shift of a surface species from a free molecule was checked against measurements, and such a one also has the error of the face's vacuum level. The lines are for this coverage, and include the field of the species in the other cells. In three PBEsol tests outside metals, a quarter of the coverage moved a line by 0.14 to 0.37 eV, or 14 to 27% of the species' change to the vacuum level. A line also depends on its structure: bonds 0.02 Å shorter moved one molecule's Hf 4f by 0.22 eV.", "not_calculated": "The lines of 1 further sort of atom in or beside the species.", "substrate": {"about": "Its own lines are of a hole on one atom near the clean slab's middle, which is only 5 Å under its outermost atoms, moved by their initial-state shifts to the mean of that element's atoms there.", "binding_energy_eV": {"In 3d5/2": {"r²SCAN": 450.38, "HSE06": 450.5, "PBEsol": 450.19}, "Ga 2p3/2": {"r²SCAN": 1123.01, "HSE06": 1123.15, "PBEsol": 1122.76}, "Zn 2p3/2": {"r²SCAN": 1027.16, "HSE06": 1027.3, "PBEsol": 1027.0}, "O 1s": {"r²SCAN": 536.04, "HSE06": 536.05, "PBEsol": 536.09}}, "standard_deviation_of_those_atoms'_levels_in_r²SCAN_eV": {"In": 0.25, "Ga": 0.2, "Zn": 0.23, "O": 0.27}, "electronic_permittivity_in_the_slab's_middle_in_r²SCAN": 4.2, "change_of_the_vacuum_level_from_the_clean_face's_in_r²SCAN_eV": -0.68}, "lines": [{"line": "Ga 2p3/2", "atom": "Ga1", "which_is": "Ga in C2H6Ga, bonded to 2 C, and to 2 O of the surface", "atoms_like_it_with_itself": 1, "bond_lengths_ang": {"C": [1.96, 1.97], "surface O": [1.93, 1.99]}, "height_over_the_clean_face's_outermost_heavy_atom_ang": 0.1, "binding_energy_eV": {"r²SCAN": 1123.01, "HSE06": 1123.1, "PBEsol": 1122.8}, "shifts": [{"from": "the substrate's own line", "eV": {"r²SCAN": 0.0, "HSE06": -0.05, "PBEsol": 0.04}, "initial-state_part_in_r²SCAN_eV": 0.02, "final-state_part_in_r²SCAN_eV": -0.02}, {"from": "free GaMe3's Ga bonded to 3 C", "eV": {"r²SCAN": -0.15, "HSE06": -0.06, "PBEsol": -0.27}, "initial-state_part_in_r²SCAN_eV": 0.98, "final-state_part_in_r²SCAN_eV": -1.13}], "in_r²SCAN": {"bader_charge_without_and_with_the_hole_e": [1.48, 1.8], "species'_gain_of_bader_electrons_with_the_hole": 0.27, "correction_for_the_hole's_images_already_included_eV": 2.8}}, {"line": "C 1s", "atom": "C2", "which_is": "C in CH3, bonded to 3 H, and to Ga of the surface", "atoms_like_it_with_itself": 1, "bond_lengths_ang": {"H": [1.09, 1.09, 1.09], "surface Ga": [1.96]}, "height_over_the_clean_face's_outermost_heavy_atom_ang": -0.5, "binding_energy_eV": {"r²SCAN": 289.06, "HSE06": 289.1, "PBEsol": 289.09}, "shifts": [{"from": "free GaMe3's C bonded to 3 H and Ga", "eV": {"r²SCAN": -0.51, "HSE06": -0.49, "PBEsol": -0.58}, "initial-state_part_in_r²SCAN_eV": 0.84, "final-state_part_in_r²SCAN_eV": -1.35}], "in_r²SCAN": {"bader_charge_without_and_with_the_hole_e": [-0.45, -1.22], "species'_gain_of_bader_electrons_with_the_hole": 0.38, "correction_for_the_hole's_images_already_included_eV": 2.7}}, {"line": "C 1s", "atom": "C3", "which_is": "C in C2H6Ga, bonded to 3 H and Ga", "atoms_like_it_with_itself": 1, "bond_lengths_ang": {"H": [1.09, 1.09, 1.09], "Ga": [1.96]}, "height_over_the_clean_face's_outermost_heavy_atom_ang": 1.0, "binding_energy_eV": {"r²SCAN": 289.51, "HSE06": 289.57, "PBEsol": 289.51}, "shifts": [{"from": "free GaMe3's C bonded to 3 H and Ga", "eV": {"r²SCAN": -0.07, "HSE06": -0.02, "PBEsol": -0.17}, "initial-state_part_in_r²SCAN_eV": 1.06, "final-state_part_in_r²SCAN_eV": -1.13}], "in_r²SCAN": {"bader_charge_without_and_with_the_hole_e": [-0.46, -1.24], "species'_gain_of_bader_electrons_with_the_hole": 0.16, "correction_for_the_hole's_images_already_included_eV": 2.95}}, {"line": "C 1s", "atom": "C4", "which_is": "C in C2H6Ga, bonded to 3 H and Ga", "atoms_like_it_with_itself": 1, "bond_lengths_ang": {"H": [1.09, 1.09, 1.1], "Ga": [1.97]}, "height_over_the_clean_face's_outermost_heavy_atom_ang": 0.7, "binding_energy_eV": {"r²SCAN": 289.9, "HSE06": 290.01, "PBEsol": 289.86}, "shifts": [{"from": "free GaMe3's C bonded to 3 H and Ga", "eV": {"r²SCAN": 0.33, "HSE06": 0.41, "PBEsol": 0.18}, "initial-state_part_in_r²SCAN_eV": 1.6, "final-state_part_in_r²SCAN_eV": -1.27}], "in_r²SCAN": {"bader_charge_without_and_with_the_hole_e": [-0.48, -1.23], "species'_gain_of_bader_electrons_with_the_hole": 0.17, "correction_for_the_hole's_images_already_included_eV": 2.89}}, {"line": "O 1s", "atom": "O5", "which_is": "surface O bonded to Ga, Zn and In, and to Ga of the species", "atoms_like_it_with_itself": 1, "bond_lengths_ang": {"Ga": [1.91], "Zn": [2.0], "In": [2.36], "species Ga": [1.99]}, "height_over_the_clean_face's_outermost_heavy_atom_ang": -1.8, "binding_energy_eV": {"r²SCAN": 536.67, "HSE06": 536.7, "PBEsol": 536.71}, "shifts": [{"from": "the substrate's own line", "eV": {"r²SCAN": 0.63, "HSE06": 0.65, "PBEsol": 0.62}, "initial-state_part_in_r²SCAN_eV": 0.68, "final-state_part_in_r²SCAN_eV": -0.05}], "in_r²SCAN": {"bader_charge_without_and_with_the_hole_e": [-1.3, -0.82], "correction_for_the_hole's_images_already_included_eV": 2.58}}, {"line": "Ga 2p3/2", "atom": "Ga6", "which_is": "surface Ga bonded to 3 O, and to C of the species", "atoms_like_it_with_itself": 1, "bond_lengths_ang": {"O": [1.84, 1.92, 1.92], "species C": [1.96]}, "height_over_the_clean_face's_outermost_heavy_atom_ang": -1.5, "binding_energy_eV": {"r²SCAN": 1122.34, "HSE06": 1122.41, "PBEsol": 1122.17}, "shifts": [{"from": "the substrate's own line", "eV": {"r²SCAN": -0.67, "HSE06": -0.75, "PBEsol": -0.59}, "initial-state_part_in_r²SCAN_eV": -0.77, "final-state_part_in_r²SCAN_eV": 0.1}], "in_r²SCAN": {"bader_charge_without_and_with_the_hole_e": [1.68, 2.03], "correction_for_the_hole's_images_already_included_eV": 2.59}}, {"line": "O 1s", "atom": "O7", "which_is": "surface O bonded to Ga and In, and to Ga of the species", "atoms_like_it_with_itself": 1, "bond_lengths_ang": {"Ga": [1.85], "In": [2.08], "species Ga": [1.93]}, "height_over_the_clean_face's_outermost_heavy_atom_ang": -0.2, "binding_energy_eV": {"r²SCAN": 536.86, "HSE06": 536.91, "PBEsol": 536.91}, "shifts": [{"from": "the substrate's own line", "eV": {"r²SCAN": 0.82, "HSE06": 0.86, "PBEsol": 0.82}, "initial-state_part_in_r²SCAN_eV": 0.62, "final-state_part_in_r²SCAN_eV": 0.2}], "in_r²SCAN": {"bader_charge_without_and_with_the_hole_e": [-1.25, -0.77], "correction_for_the_hole's_images_already_included_eV": 2.68}}, {"line": "Ga 2p3/2", "atom": "Ga8", "which_is": "surface Ga bonded to 5 O", "atoms_like_it_with_itself": 1, "bond_lengths_ang": {"O": [1.87, 1.93, 1.93, 2.02, 2.08]}, "height_over_the_clean_face's_outermost_heavy_atom_ang": -4.1, "binding_energy_eV": {"r²SCAN": 1123.22, "HSE06": 1123.41, "PBEsol": 1122.95}, "shifts": [{"from": "the substrate's own line", "eV": {"r²SCAN": 0.21, "HSE06": 0.26, "PBEsol": 0.2}, "initial-state_part_in_r²SCAN_eV": 0.12, "final-state_part_in_r²SCAN_eV": 0.09}], "in_r²SCAN": {"bader_charge_without_and_with_the_hole_e": [1.91, 2.26], "correction_for_the_hole's_images_already_included_eV": 2.42}}], "agreement_of_the_functionals": {"shifts_whose_sign_they_agree_on": 6, "shifts_whose_sign_they_disagree_on": 0, "other_shifts_within_0.1_eV_of_zero_in_one_or_more": 3, "their_mean_span": "0.12 eV, or 31% of the shifts' mean size"}, "clean_face's_top_atoms'_binding_energies_in_r²SCAN_eV": ["Ga bonded to 4 O, 2.5 Å deep: 1122.68", "Ga bonded to 4 O, 1.2 Å deep: 1123.17", "O bonded to Ga and In, 0.0 Å deep: 535.19", "O bonded to 2 Ga and Zn, 3.1 Å deep: 536.43", "O bonded to Zn and 2 Ga, 0.9 Å deep: 537.14", "O bonded to Ga, Zn and In, 2.0 Å deep: 536.06", "O bonded to Ga, Zn and In, 2.1 Å deep: 536.50", "O bonded to 3 Ga, 2.8 Å deep: 535.98", "O bonded to 3 Ga, 1.5 Å deep: 537.15", "O bonded to 2 Ga, 0.4 Å deep: 535.70"], "structure": {"about": "In Å, with z along the outward normal. The atoms with lines are numbered, and the rest of the species and the slab's nearest atoms follow.", "cell_ang": [[10.829, 0.0, 0.0], [0.318, 10.751, 0.0], [0.0, 0.0, 24.0]], "atoms": ["Ga1 0.00 0.00 0.00", "C2 -4.98 -2.91 -0.61", "C3 -1.56 0.83 0.84", "C4 0.82 -1.71 0.54", "O5 -0.49 -0.28 -1.91", "Ga6 -3.55 -3.84 -1.58", "O7 1.34 1.35 -0.32", "Ga8 -0.02 -4.03 -4.23", "H -4.50 -2.32 0.17", "H -5.50 -2.20 -1.27", "H -5.71 -3.58 -0.16", "H 0.13 -2.56 0.39", "H 1.03 -1.70 1.61", "H 1.75 -1.94 0.01", "H -1.71 0.41 1.84", "H -1.45 1.91 0.94", "H -2.48 0.63 0.28", "O -2.50 -4.99 -0.61", "Ga 0.91 2.77 -1.42", "O 1.30 -4.76 -5.34", "Ga -1.59 1.19 -2.45", "O -2.55 -2.44 -2.43", "O -4.18 -4.74 -3.15", "O -1.32 -4.80 -5.42", "O 0.66 -3.45 -2.51", "Zn -0.75 -2.25 -2.02", "O 0.13 -2.14 -4.91", "In 3.00 0.74 -1.43", "O -1.29 -5.29 -3.17", "In 0.78 -0.37 -3.91", "O -7.50 -4.36 -1.83", "O -0.81 1.05 -4.15", "O 2.29 2.45 -2.63", "O 2.25 -0.86 -2.44", "Zn 2.62 -2.71 -2.52", "O 5.34 -0.58 -3.55", "O -0.93 2.77 -1.74", "O -3.29 0.62 -2.52", "Zn -6.08 -4.65 -3.10", "Ga -1.38 -6.01 -1.51", "In 0.07 -5.96 -6.62"]}, "run_times": ["the ground state of a slab in VASP, in PBEsol and then r²SCAN and then HSE06, with its answer to a field (106 atoms): 1,427 s on 16 vCPUs (AMD EPYC).", "a core hole of a slab in VASP, in PBEsol and then r²SCAN and then HSE06, 8 runs (106 atoms): 761 to 1,269 s each on 16 vCPUs (AMD EPYC, Intel Xeon)."]}